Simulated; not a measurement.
{"formula": "NaAg2BiO4", "space_group": "P4/nmm", "property": "band gap", "method": {"name": "HSE06, without phonons or spin–orbit coupling, but for the values that name the coupling", "program": "dft", "known_error": "In our tests HSE06 closed several narrow gaps, of up to 0.3 eV, and an optical one of 0.75 eV. A zero can also be false where the real crystal has a lower symmetry."}, "notes": ["The calculation keeps the crystal's symmetry, so it could miss a gap that needs orbitals or charges to order, or atoms to pair.", "The remaining notes are on the crystal's structure and ground state.", "r²SCAN puts Cu's and Ag's filled d levels too high, so such a compound's gap is typically 0.8 to 1.5 eV too narrow, and can close."], "structure": {"origin_choice": 2, "cell": {"a": 7.879, "c": 3.965}, "sites": [["Na", "2a", 0.75, 0.25, 0], ["Ag", "4e", 0, 0, 0.5], ["Bi", "2c", 0.25, 0.25, 0.0359], ["O", "8i", 0.25, 0.0047, 0.3015]], "relaxed_in": "r²SCAN", "starting_structure": "a calculated one, made by putting other elements into a structure from the Materials Project or the Crystallography Open Database and relaxing it with the learned potential PET-OMat"}, "values": {"band_gap_eV": 0.0, "band_gap_with_spin_orbit_eV": 0.0}, "ground_state": {"method": "r²SCAN", "program": "dft", "energy_above_hull_meV_per_atom": 46, "band_gap_eV": 0.0, "band_gap_with_spin_orbit_eV": 0.0, "magnetic_order": "none"}, "notes_on_the_results": {"notes": ["When HSE06 is made self-consistent with spin–orbit coupling, any gap is still under 0.05 eV."]}, "run_times": {"this_property": ["HSE06 single point with band energies (16 atoms, 64 k-points, bands at 5 k-points): 37 s on 16 vCPUs (Intel Xeon 6975P-C).", "HSE06 single point (16 atoms, 64 k-points): 23 s on 16 vCPUs (Intel Xeon).", "HSE06+SOC single point (16 atoms, 64 k-points): 4.1 min on 16 vCPUs (Intel Xeon).", "Together these used 82 vCPU-minutes."]}}